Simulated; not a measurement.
{"material": "amorphous Si₇₃C₁₁H₁₁O₅ at 2.249 g/cm³", "family": "covalent amorphous films", "design": {"base": "Si", "second": "O", "second_percent": 5, "third": "H", "third_percent": 11, "fourth": "C", "fourth_percent": 11, "packing": 96}, "nominal_atomic_percent": {"C": 11.0, "H": 11.0, "O": 5.0, "Si": 73.0}, "method": "One cell of this glass, which learned potentials quenched from the melt and DFT then relaxed. One cell's values scatter about the glass's. Springs hindered gas molecules from forming while it was hot, and O from bonding to C or H. The density is an input. So fast a quench leaves far more dangling bonds than a real film has, and the composition may really crystallise or unmix. VASP then calculated the cells in r²SCAN+rVV10 at one k-point, without spin. A cell counts as relaxed if no force is over 0.15 eV/Å. A learned potential proposes how the ions follow a strain or a field, and directions in which it slides are pinned. That can leave one cell's modulus a fifth too high. The moduli are Voigt's averages, an upper bound. Neighbours are counted within 0.4 Å of the sum of their covalent radii but not across four-membered rings, and their means are over the atoms other than hydrogen. The mean bond length averages each kind of bond's median, and leaves out bonds to hydrogen. The formation energy is from the elements' crystals and molecules, whose runs had their own cutoff and k-meshes, with no correction. The electrons' responses are plain r²SCAN's. The spectrum is of independent electrons on a finer mesh, with the empty bands raised by HSE06's shift. The index is at 633 nm, from ε∞ in a finite field, with that spectrum's dispersion. A defect's absorption can pull a cell's index below √ε∞.", "check_against_measurements": {"summary": "Against measurements on deposited films, at their measured densities, this method's mean error, and its root-mean-square error in a change, were: Young's modulus 15% high and 31% (9 cases, and 4 with no value); index 31% high and 76% (10 cases, and 7 with no value); dielectric constant κ 4% low and 23% (13 cases, and 1 with no value). Over amorphous materials of all sorts, they were 1% high and 2% for 50 bond lengths, and 1% high and 13% for 53 coordination numbers. The index did no better than predicting no change. No formation energy or thermal conductivity was compared.", "properties": {"Young's modulus": {"bar": "missed, with an error in a change of 31%, against a bar of 22% and 143% for predicting no change", "least_change_taken_as_resolved": "37%"}, "dielectric constant κ": {"bar": "missed, with an error in a change of 23%, against a bar of 15% and 40% for predicting no change", "least_change_taken_as_resolved": "27%"}, "mean bond length": {"bar": "missed, with an error in a change of 2.7% among films, against a bar of 2% and 22% for predicting no change", "least_change_taken_as_resolved": "4%"}, "mean coordination number": {"bar": "missed, with an error in a change of 13% (15% among films), against a bar of 10% and 69% for predicting no change", "least_change_taken_as_resolved": "17%"}}, "failed": {"refractive index": "an error in a change of 76%, against a bar of 3.5% and 18% for predicting no change"}}, "atoms_in_the_cell": {"C": 12, "H": 12, "O": 6, "Si": 80}, "density_g_per_cm3": 2.249, "youngs_modulus_gpa": 105.603, "mean_coordination": 3.837, "mean_bond_length_angstrom": 2.225, "formation_energy_ev_per_atom": 0.012, "pressure_gpa": -3.622, "bulk_modulus_gpa": 57.807, "shear_modulus_gpa": 44.166, "hse06_gap_between_levels_at_gamma_ev": 0.104, "failures": ["It gave no response to a field. The electrons didn't reach self-consistency."], "structure_from_the_learned_potential": {"cubic_cell_side_angstrom": 12.265, "positions_angstrom": {"C": [[11.329, 6.56, 6.667], [4.462, 2.133, 5.324], [4.192, 4.656, 9.29], [10.468, 4.257, 4.693], [5.799, 7.498, 4.706], [7.955, 5.558, 3.346], [8.526, 7.911, 6.362], [1.014, 5.079, 4.799], [6.499, 6.362, 8.216], [8.991, 7.801, 1.246], [10.754, 7.15, 3.796], [7.791, 2.595, 4.802]], "H": [[4.136, 11.796, 4.353], [2.426, 9.53, 2.584], [6.31, 2.975, 9.522], [6.319, 0.081, 5.187], [6.864, 9.929, 5.228], [9.596, 8.714, 1.371], [4.265, 10.192, 7.422], [11.522, 9.587, 2.654], [1.09, 11.591, 2.439], [8.179, 11.658, 9.8], [3.028, 1.549, 3.039], [2.873, 9.154, 0.243]], "O": [[11.851, 5.153, 2.256], [4.237, 5.947, 6.624], [8.26, 8.42, 3.701], [5.733, 4.509, 4.621], [8.945, 5.077, 7.11], [5.913, 3.819, 7.092]], "Si": [[8.516, 1.346, 0.048], [3.806, 2.691, 3.611], [8.892, 4.556, 0.442], [8.824, 3.97, 3.9], [12.16, 7.453, 0.346], [7.622, 1.68, 3.061], [2.92, 2.308, 6.528], [9.946, 6.641, 0.115], [7.783, 6.217, 6.813], [9.51, 2.707, 1.778], [0.953, 3.349, 5.678], [9.352, 1.532, 5.408], [3.774, 1.478, 10.581], [6.021, 3.184, 5.568], [5.366, 0.153, 9.394], [4.166, 11.685, 7.506], [10.401, 7.841, 5.625], [1.937, 0.106, 7.09], [5.216, 6.494, 1.396], [0.674, 4.121, 1.478], [2.824, 12.085, 12.082], [5.732, 10.608, 10.843], [9.76, 4.059, 10.605], [1.268, 6.07, 8.627], [9.242, 11.505, 0.654], [11.832, 2.118, 2.187], [3.117, 6.142, 10.08], [2.26, 4.56, 3.388], [8.535, 11.308, 7.184], [11.987, 8.165, 2.669], [5.025, 11.508, 0.636], [10.473, 4.82, 6.534], [8.078, 11.56, 2.851], [1.768, 5.919, 0.031], [9.469, 6.414, 10.064], [2.064, 8.229, 3.215], [11.248, 9.3, 9.218], [9.303, 11.505, 4.917], [2.283, 8.334, 5.561], [11.501, 11.494, 12.09], [7.336, 8.547, 5.05], [6.696, 5.843, 4.731], [9.204, 1.832, 10.112], [0.97, 6.381, 6.24], [11.407, 7.053, 8.528], [11.946, 3.314, 11.293], [1.265, 10.492, 5.736], [6.226, 1.246, 0.427], [11.311, 2.52, 4.522], [0.848, 3.879, 9.318], [3.046, 3.118, 8.928], [4.752, 2.998, 12.14], [7.949, 9.095, 7.78], [9.058, 8.829, 9.808], [10.831, 11.112, 7.746], [7.685, 0.487, 8.857], [2.503, 9.831, 11.219], [4.424, 8.539, 10.177], [0.145, 9.434, 11.243], [5.155, 5.158, 7.758], [6.25, 10.114, 2.162], [11.207, 10.149, 5.644], [9.021, 7.129, 2.986], [5.724, 4.083, 10.332], [12.123, 0.765, 8.2], [7.08, 5.996, 10.0], [5.887, 7.355, 11.615], [0.79, 0.196, 1.26], [4.857, 0.285, 5.419], [6.951, 4.955, 1.811], [11.803, 3.088, 7.559], [7.989, 10.186, 11.371], [11.602, 5.45, 3.865], [7.371, 8.603, 0.663], [5.743, 8.14, 8.11], [5.682, 2.938, 2.116], [11.428, 1.042, 10.472], [2.962, 6.356, 2.038], [5.244, 8.161, 3.025], [4.51, 7.55, 6.145]]}}, "structure_relaxed_by_dft": {"cubic_cell_side_angstrom": 12.265, "positions_angstrom": {"C": [[11.334, 6.552, 6.664], [4.425, 2.126, 5.316], [4.186, 4.62, 9.297], [10.449, 4.256, 4.7], [5.771, 7.523, 4.739], [7.937, 5.588, 3.35], [8.519, 7.916, 6.366], [1.007, 5.054, 4.754], [6.498, 6.373, 8.232], [9.023, 7.841, 1.244], [10.763, 7.155, 3.797], [7.732, 2.611, 4.788]], "H": [[4.131, 11.762, 4.366], [2.361, 9.532, 2.468], [6.379, 2.978, 9.535], [6.317, 0.09, 5.147], [6.868, 9.955, 5.26], [9.663, 8.735, 1.392], [4.337, 10.206, 7.452], [11.671, 9.572, 2.696], [1.085, 11.547, 2.477], [8.209, 11.709, 9.695], [3.058, 1.492, 2.987], [2.886, 9.089, 0.268]], "O": [[11.806, 5.141, 2.229], [4.23, 5.946, 6.647], [8.239, 8.449, 3.697], [5.687, 4.539, 4.614], [8.929, 5.076, 7.099], [5.879, 3.814, 7.086]], "Si": [[8.537, 1.346, 12.263], [3.776, 2.665, 3.581], [8.885, 4.575, 0.483], [8.801, 3.987, 3.911], [12.187, 7.433, 0.335], [7.612, 1.687, 3.054], [2.867, 2.273, 6.52], [9.965, 6.659, 0.116], [7.765, 6.219, 6.815], [9.461, 2.671, 1.819], [0.915, 3.332, 5.673], [9.294, 1.578, 5.532], [3.729, 1.474, 10.591], [5.977, 3.2, 5.554], [5.39, 0.237, 9.402], [4.198, 11.697, 7.535], [10.394, 7.844, 5.634], [1.952, 0.07, 7.136], [5.187, 6.584, 1.395], [0.584, 4.031, 1.485], [2.822, 12.075, 12.117], [5.766, 10.69, 10.846], [9.746, 4.052, 10.646], [1.287, 6.067, 8.592], [9.277, 11.523, 0.667], [11.771, 2.057, 2.213], [3.112, 6.125, 10.074], [2.234, 4.528, 3.32], [8.53, 11.31, 7.162], [12.068, 8.123, 2.683], [5.031, 11.518, 0.668], [10.461, 4.819, 6.537], [8.078, 11.555, 2.841], [1.744, 5.843, 12.182], [9.507, 6.383, 10.06], [2.247, 8.187, 3.125], [11.273, 9.285, 9.197], [9.305, 11.548, 4.901], [2.298, 8.318, 5.537], [11.523, 11.462, 12.107], [7.32, 8.565, 5.054], [6.663, 5.869, 4.742], [9.245, 1.837, 10.065], [0.974, 6.367, 6.207], [11.42, 7.033, 8.532], [11.969, 3.301, 11.293], [1.247, 10.391, 5.907], [6.261, 1.228, 0.467], [11.271, 2.488, 4.534], [0.828, 3.89, 9.3], [3.024, 3.094, 8.926], [4.809, 2.955, 12.097], [7.937, 9.099, 7.801], [9.075, 8.872, 9.833], [10.81, 11.092, 7.752], [7.695, 0.555, 8.784], [2.538, 9.81, 11.256], [4.512, 8.647, 10.213], [0.166, 9.41, 11.231], [5.149, 5.153, 7.777], [6.246, 10.083, 2.163], [11.187, 10.16, 5.638], [9.022, 7.163, 2.991], [5.759, 4.086, 10.323], [12.13, 0.731, 8.207], [7.096, 6.006, 10.022], [5.93, 7.397, 11.614], [0.781, 0.16, 1.307], [4.855, 0.274, 5.418], [6.919, 5.031, 1.8], [11.774, 3.074, 7.563], [8.029, 10.26, 11.353], [11.572, 5.44, 3.846], [7.418, 8.653, 0.638], [5.734, 8.164, 8.14], [5.62, 3.014, 2.073], [11.481, 1.015, 10.484], [2.939, 6.259, 1.895], [5.052, 8.23, 3.121], [4.501, 7.553, 6.188]]}}, "run_times": ["melt and quenches on learned NEPs in LAMMPS, and an anneal on PET-MAD-S 1.6, 6 runs (108 to 110 atoms): 5,171 to 7,613 s each on 4 vCPUs (AMD EPYC).", "r²SCAN+rVV10 relaxation in VASP, 6 runs (108 to 110 atoms): 399 to 1,557 s each on 16 vCPUs (AMD EPYC, Intel Xeon).", "a step, with no result, 4 runs: 63 to 5,773 s each on 16 vCPUs (AMD EPYC, Intel Xeon).", "r²SCAN+rVV10 elastic constants in VASP, 6 runs (108 to 110 atoms): 1,373 to 1,902 s each on 16 vCPUs (AMD EPYC, Intel Xeon).", "HSE06 levels in VASP, 4 runs (108 to 110 atoms): 113 to 218 s each on 16 vCPUs (AMD EPYC, Intel Xeon).", "r²SCAN optical spectrum in VASP, 4 runs (108 to 110 atoms): 506 to 1,278 s each on 16 vCPUs (AMD EPYC, Intel Xeon)."]}